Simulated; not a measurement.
{"material": "amorphous Ge₃₂Se₆₈", "family": "infrared chalcogenide glasses", "design": {"base": "Se", "second": "Ge", "second_percent": 32, "third": null, "third_percent": 0, "fourth": null, "fourth_percent": 0}, "nominal_atomic_percent": {"Ge": 32.0, "Se": 68.0}, "method": "One cell of this glass, which learned potentials quenched from the melt and DFT then relaxed. One cell's values scatter about the glass's. The melts were cooled under a load, which was chosen to bring six trial glasses near their measured densities. So fast a quench leaves more disorder than a real glass has, and the composition may really crystallise or unmix. VASP then calculated the cells in r²SCAN+rVV10 at one k-point, without spin. A cell counts as relaxed if no force is over 0.15 eV/Å. A learned potential proposes how the ions follow a strain or a field, and directions in which it slides are pinned. That can leave one cell's modulus a fifth too high. The moduli are Voigt's averages, an upper bound. Neighbours are counted within 0.4 Å of the sum of their covalent radii but not across four-membered rings, and their means are over the atoms. The mean bond length averages each kind of bond's median. The formation energy is from the elements' crystals and molecules, whose runs had their own cutoff and k-meshes, with no correction. The electrons' responses are plain r²SCAN's. The spectrum is of independent electrons on a finer mesh, with the empty bands raised by HSE06's shift. Tauc's line is fitted where α is 100,000 to 400,000 per cm. The index is at 1550 nm, from that spectrum alone. The index leaves out the defects' absorption, below the Tauc gap or under 0.25 eV in r²SCAN. A nearly gapless cell's index can be a fifth from the others'.", "check_against_measurements": {"summary": "Against measurements on chalcogenide films and glasses, this method's mean error, and its root-mean-square error in a change, were: density 3% low and 4% (32 cases, and 1 with no value); Young's modulus 14% low and 20% (32 cases); index 7% high and 11% (18 cases); dielectric constant κ 4% high and 24% (8 cases, and 2 with no value); Tauc gap 22% low and 29% (27 cases). Over amorphous materials of all sorts, they were 1% high and 2% for 50 bond lengths, and 1% high and 13% for 53 coordination numbers. Between like materials the Tauc gap did no better than predicting no change. There were too few cases to judge dielectric constant κ. No formation energy or thermal conductivity was compared.", "properties": {"density": {"bar": "met", "least_change_taken_as_resolved": "10%"}, "Young's modulus": {"bar": "missed, with an error in a change of 20%, against a bar of 13% and 44% for predicting no change", "least_change_taken_as_resolved": "22%"}, "refractive index": {"bar": "missed, with an error in a change of 11%, against a bar of 3.5% and 22% for predicting no change", "least_change_taken_as_resolved": "13%"}, "mean bond length": {"bar": "missed, with an error in a change of 2.7% among films, against a bar of 2% and 22% for predicting no change", "least_change_taken_as_resolved": "4%"}, "mean coordination number": {"bar": "missed, with an error in a change of 13% (15% among films), against a bar of 10% and 69% for predicting no change", "least_change_taken_as_resolved": "17%"}}, "failed": {"Tauc gap, between like materials": "an error in a change of 29%, against a bar of 9% and 24% for predicting no change"}}, "atoms_in_the_cell": {"Ge": 32, "Se": 68}, "density_g_per_cm3": 4.103, "youngs_modulus_gpa": 14.981, "mean_coordination": 2.64, "mean_bond_length_angstrom": 2.381, "formation_energy_ev_per_atom": -0.181, "static_dielectric_constant": 8.242, "refractive_index": 2.491, "tauc_gap_ev": 1.324, "bulk_modulus_gpa": 9.576, "shear_modulus_gpa": 6.044, "electronic_dielectric_constant": 6.003, "hse06_gap_between_levels_at_gamma_ev": 1.022, "failures": [], "structure_from_the_learned_potential": {"cubic_cell_side_angstrom": 14.494, "positions_angstrom": {"Ge": [[6.704, 6.844, 8.709], [13.915, 2.918, 10.907], [2.798, 13.377, 4.253], [9.945, 0.6, 3.537], [4.007, 5.116, 1.94], [13.924, 13.375, 5.415], [0.358, 8.377, 13.316], [2.986, 7.413, 9.068], [2.609, 2.908, 4.075], [12.599, 10.219, 10.287], [7.439, 0.023, 6.384], [7.725, 1.406, 13.016], [6.46, 6.031, 4.982], [6.612, 10.882, 1.461], [10.628, 13.369, 6.447], [2.925, 1.987, 11.29], [1.279, 6.434, 5.788], [0.323, 13.396, 2.051], [9.372, 8.207, 10.742], [4.618, 14.152, 12.063], [13.185, 6.947, 4.199], [4.638, 12.241, 7.022], [4.301, 11.041, 9.763], [10.539, 2.01, 11.012], [5.552, 8.017, 1.858], [8.185, 3.107, 6.005], [9.966, 5.938, 4.234], [13.688, 11.415, 0.106], [8.496, 13.25, 1.148], [11.725, 8.576, 13.416], [1.776, 5.306, 11.991], [13.092, 12.636, 8.69]], "Se": [[8.816, 0.313, 11.206], [4.419, 6.867, 3.775], [4.541, 11.784, 4.701], [6.025, 4.055, 6.21], [13.492, 6.077, 6.391], [5.832, 0.45, 13.985], [7.017, 8.448, 10.486], [10.099, 6.767, 8.997], [13.591, 12.266, 10.979], [7.727, 3.724, 12.695], [5.491, 6.115, 0.381], [2.363, 7.152, 13.39], [14.393, 4.178, 12.865], [10.836, 13.384, 8.771], [10.157, 2.221, 1.767], [8.35, 5.217, 9.222], [10.344, 12.945, 2.61], [8.086, 11.459, 14.157], [11.837, 5.442, 2.857], [12.561, 4.347, 9.607], [14.264, 14.359, 7.554], [3.34, 9.092, 10.717], [7.027, 7.805, 6.453], [4.94, 1.21, 10.323], [2.363, 8.249, 6.939], [2.681, 13.683, 1.924], [9.634, 0.74, 14.463], [1.764, 4.958, 1.198], [7.906, 5.526, 3.131], [11.501, 10.87, 13.869], [13.281, 7.583, 0.423], [4.48, 9.935, 0.954], [13.814, 13.772, 14.443], [12.063, 11.913, 5.327], [10.178, 8.099, 5.245], [12.614, 1.103, 11.717], [5.27, 11.908, 11.79], [1.313, 2.291, 9.613], [2.66, 0.977, 5.462], [14.237, 11.102, 2.373], [2.379, 0.132, 12.683], [6.019, 10.712, 8.154], [1.129, 6.127, 9.835], [1.045, 10.595, 13.33], [1.208, 11.869, 5.158], [7.647, 1.299, 4.253], [11.097, 1.046, 5.532], [6.566, 13.014, 2.563], [8.482, 12.474, 5.998], [3.703, 3.999, 12.28], [4.644, 3.041, 2.782], [13.157, 8.134, 11.432], [0.831, 3.186, 2.545], [13.255, 10.316, 8.03], [10.167, 4.366, 5.998], [10.084, 3.785, 12.573], [5.332, 14.476, 7.287], [7.578, 8.985, 2.565], [10.989, 2.773, 8.8], [9.664, 7.523, 13.056], [2.74, 12.249, 8.458], [13.793, 0.393, 3.579], [2.732, 4.511, 5.916], [4.652, 5.728, 9.011], [11.948, 8.925, 3.924], [8.295, 1.668, 7.89], [10.198, 10.387, 10.399], [0.934, 7.405, 3.645]]}}, "structure_relaxed_by_dft": {"cubic_cell_side_angstrom": 14.603, "positions_angstrom": {"Ge": [[6.857, 7.117, 8.703], [14.099, 2.871, 10.802], [2.515, 13.582, 4.568], [9.704, 0.305, 3.381], [4.314, 4.705, 2.327], [13.671, 13.327, 5.419], [0.282, 8.374, 13.316], [3.067, 7.715, 9.02], [2.505, 2.923, 4.493], [12.622, 10.248, 10.349], [7.341, 0.291, 6.205], [8.214, 1.309, 13.288], [6.766, 6.046, 5.209], [6.79, 10.398, 1.036], [10.37, 13.474, 6.453], [3.073, 2.112, 11.183], [1.458, 6.584, 5.832], [0.247, 13.457, 2.127], [9.368, 8.414, 10.897], [4.723, 14.476, 12.339], [13.48, 7.044, 4.232], [4.479, 13.061, 7.375], [4.134, 11.533, 10.015], [10.703, 1.946, 10.958], [5.936, 7.456, 1.638], [8.724, 3.238, 5.653], [10.351, 6.065, 4.62], [13.772, 11.416, 0.123], [7.94, 13.332, 1.263], [11.722, 8.629, 13.552], [1.83, 5.422, 11.768], [12.862, 12.7, 8.732]], "Se": [[9.048, 0.26, 11.299], [4.738, 6.735, 3.735], [4.375, 12.244, 5.161], [6.483, 4.184, 6.514], [13.791, 6.337, 6.487], [6.133, 0.508, 14.18], [7.052, 8.776, 10.445], [10.195, 6.957, 9.218], [13.588, 12.329, 10.979], [7.999, 3.608, 12.76], [5.837, 5.272, 0.631], [2.301, 7.179, 13.3], [0.038, 4.209, 12.698], [10.639, 13.514, 8.796], [10.268, 2.053, 1.814], [8.405, 5.475, 9.462], [10.069, 12.772, 2.589], [8.117, 11.508, 14.08], [12.082, 5.482, 3.079], [12.664, 4.228, 9.51], [14.025, 14.387, 7.532], [3.307, 9.395, 10.707], [7.266, 8.013, 6.482], [5.08, 1.135, 10.368], [2.508, 8.498, 6.858], [2.575, 13.933, 2.238], [10.218, 0.774, 14.471], [2.192, 4.607, 1.297], [8.314, 5.55, 3.453], [11.523, 10.905, 14.119], [13.357, 7.58, 0.359], [4.871, 9.064, 0.32], [14.013, 13.771, 14.536], [11.807, 11.871, 5.451], [10.567, 8.345, 5.333], [12.838, 1.082, 11.688], [4.851, 12.103, 12.227], [1.413, 2.293, 9.507], [1.94, 1.008, 5.803], [14.454, 11.109, 2.367], [2.509, 0.588, 12.906], [6.002, 11.667, 8.556], [1.176, 6.368, 9.671], [0.939, 10.602, 13.329], [0.95, 11.917, 5.248], [7.396, 0.836, 3.864], [10.893, 0.937, 5.371], [6.171, 12.062, 2.5], [8.173, 12.662, 6.181], [3.852, 4.231, 11.923], [4.648, 2.698, 3.486], [13.127, 8.125, 11.524], [0.875, 3.343, 2.821], [12.981, 10.387, 8.016], [10.462, 4.844, 6.586], [10.261, 3.94, 12.227], [5.143, 0.689, 6.968], [7.932, 8.549, 2.137], [11.126, 2.6, 8.698], [9.63, 7.619, 13.195], [2.585, 12.88, 8.822], [13.513, 0.191, 3.567], [2.859, 4.66, 6.146], [4.756, 6.052, 8.928], [12.304, 9.07, 3.921], [8.396, 1.788, 7.72], [10.276, 10.573, 10.709], [1.14, 7.324, 3.587]]}}, "run_times": ["melt and quench on a learned NEP in LAMMPS, and an anneal on PET-MAD-S 1.6, 6 runs (100 atoms): 703 to 922 s each on 4 vCPUs (Intel Xeon).", "r²SCAN+rVV10 relaxation in VASP, 6 runs (100 atoms): 355 to 1,779 s each on 16 vCPUs (AMD EPYC, Intel Xeon).", "r²SCAN response to a field in VASP, 4 runs (100 atoms): 1,090 to 2,233 s each on 16 vCPUs (AMD EPYC, Intel Xeon).", "r²SCAN+rVV10 force constants in VASP, 4 runs (100 atoms): 424 to 701 s each on 16 vCPUs (AMD EPYC, Intel Xeon).", "r²SCAN+rVV10 elastic constants in VASP, 6 runs (100 atoms): 598 to 1,187 s each on 16 vCPUs (AMD EPYC, Intel Xeon).", "HSE06 levels in VASP, 4 runs (100 atoms): 159 to 283 s each on 16 vCPUs (AMD EPYC, Intel Xeon).", "r²SCAN optical spectrum in VASP, 4 runs (100 atoms): 436 to 588 s each on 16 vCPUs (AMD EPYC, Intel Xeon)."]}